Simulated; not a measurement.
{"formula": "NbV2Mn3", "space_group": "P4/mmm", "property": "plasma frequency and Fermi velocity", "method": {"name": "r²SCAN", "program": "The DFT code and BoltzTraP2 26.3.1", "known_error": "In our tests on 28 metals, its plasma frequencies missed the measured ones by 13% in the median and were mostly too high, most of all in the magnets Fe and FeSn, at 1.7 and 2.6 times the measured."}, "notes": ["BoltzTraP2 interpolated the bands from 338 irreducible k-points. The sums over the Fermi surface are at 300 K, without spin–orbit coupling. The plasma frequency is Drude's, unscreened. All electrons are taken to have one mean free path λ, which isn't calculated. Correlations that make electrons heavier are left out.", "These are the figures of the magnetic order that is given, and can change much with that order.", "The remaining notes are on the crystal's structure and ground state.", "r²SCAN can give a metal moments that are too large, or that the real one lacks, and can choose the wrong order.", "r²SCAN's large moments on V made several metals' volumes over 5% too large in our tests."], "values": {"plasma_frequency_eV": 2.57, "rms_fermi_velocity_1e5_m_per_s": 2.76, "resistivity_times_mean_free_path_1e-16_ohm_m2": 23.1, "lowest_plasma_frequency_eV": 0.97, "highest_plasma_frequency_eV": 3.07, "resistivity_times_mean_free_path_along_best_axis_1e-16_ohm_m2": 16.6, "resistivity_times_mean_free_path_along_worst_axis_1e-16_ohm_m2": 112}, "structure": {"cell": {"a": 2.952, "c": 9.713}, "sites": [["Nb", "1a", 0, 0, 0], ["V", "2g", 0, 0, 0.3439], ["Mn", "1d", 0.5, 0.5, 0.5], ["Mn", "2h", 0.5, 0.5, 0.1953]], "relaxed_in": "r²SCAN", "starting_structure": "a calculated one from the Alexandria database"}, "ground_state": {"method": "r²SCAN", "program": "dft", "energy_above_hull_meV_per_atom": 14, "magnetic_order": "antiferromagnetic"}, "notes_on_the_results": {"notes": ["The plasma frequency is 3.07 eV in the ab plane and 0.97 along c, with a root mean square of 2.57. On their own k-mesh, these sums have 0.47 states per eV and atom at the Fermi level.", "The resistivity times λ is 16.6 × 10⁻¹⁶ Ω m² in the ab plane and 112 along c, with a harmonic mean of 23.1."]}, "run_times": {"this_property": ["r²SCAN single point with band energies, 5 runs (12 atoms, 576 k-points, spin-polarised): from 26 s (bands at 63 k-points) to 45 s (bands at 320 k-points) on 16 vCPUs (AMD EPYC), summing to 3.0 min.", "BoltzTraP2, band interpolation and Boltzmann transport, 3 runs (12 atoms, 24 bands): from 7 s (63 irreducible k-points) to 9 s (338 irreducible k-points) on 4 vCPUs (AMD EPYC), summing to 24 s.", "Together these used 50 vCPU-minutes."]}}